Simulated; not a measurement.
{"material": "amorphous SiO₂/largely crystalline HfO₂ with an oxide layer of 50% Po and 50% Ta", "family": "dipole layers between amorphous silica and largely crystalline hafnia", "design": {"dopant": "Po", "codopant": "Ta", "share": 50}, "added_cations_1e14_per_cm2": {"Po": 3.63, "Ta": 3.63}, "method": "Learned potentials made this structure. NEP89 quenched the two films, and PET-MAD relaxed them, and then, with every mass set to 25 u, melted the middle of the stack at 5000 K, held it at 3200 K for 4.5 ps, cooled it to 1400 K in 9 ps and then to 100 K, and relaxed it. r²SCAN at 500 eV (PAW, Γ point, dipole correction) then relaxed it for up to 12 steps, towards 0.12 eV/Å. Atoms tagged 0 stayed where the potentials put them, and those tagged 2 moved as one body. The undoped stacks' and crystalline oxides' values were calculated beforehand in the DFT code, with the same PAW files. A threshold shift is the vacuum step of a blank, which is the same stack with a layer of HfO₂, less this stack's.", "check_against_measurements": "This method missed its check: for six elements, differences between mean shifts were 0.32 V off, where 0.25 was allowed and predicting no change gives 0.44. That supports a large change's direction, and not its size. The other quantities are unchecked. No measured shift was compared for Po.", "limits": "There is no silicon channel, gate metal or fixed charge, and the layer was put at the interface by hand. The potentials have no explicit long-range electrostatics. PET-MAD's energies favour large dipoles more than r²SCAN's do, so it probably exaggerates differences between layers. The slab's free faces can set its gap. The melt's height is fixed by an assumed volume for each oxide, which the added thickness mostly repeats.", "note": "This is one small glass. Its step scatters from glass to glass by 0.6 to 1.2 V, depending on the layer, so only the mean of many is a prediction. A state's shares are as the DFT code divides it among the atoms, and another division would give other shares.", "zero_of_the_shifts": "The blank only adds HfO₂ to HfO₂, which should shift nothing, yet its vacuum step lies 0.26 ± 0.05 V from that of the stack with no layer, for an unknown cause. So the zero of these shifts is unsure by about that much, and those from the blank were mostly more negative than the measured ones.", "threshold_shift_of_all_cells_V": {"mean": -0.796, "standard_error": 0.076, "cells": 125, "mean_from_the_stack_with_no_layer": -0.512}, "r2SCAN": {"vacuum_step_hafnia_less_silica_eV": -0.696, "slab_gap_eV": 3.574, "highest_filled_state_shares": {"O": 0.92, "Si": 0.0, "Hf": 0.03, "Po": 0.04, "Ta": 0.0}, "lowest_empty_state_shares": {"O": 0.46, "Si": 0.04, "Hf": 0.01, "Po": 0.48, "Ta": 0.02}, "threshold_shift_V": -0.805, "largest_force_left_eV_per_angstrom": 0.181, "dopants": {"Po": {"effective_coordination_number": 3.68, "oxygen_bond_angstrom": 2.063, "share_of_its_oxygens_on_Si": 0.46, "share_of_its_oxygens_on_Hf": 0.15}, "Ta": {"effective_coordination_number": 4.66, "oxygen_bond_angstrom": 1.905, "share_of_its_oxygens_on_Si": 0.37, "share_of_its_oxygens_on_Hf": 0.42}}, "Si_O_Si_bridges": 39, "oxygens_on_one_Si": 17, "O_O_bonds": 0}, "structure_from_the_learned_potentials": {"cell_angstrom": [10.5, 10.5, 30.0], "elements": "O Si O O O O Si O O O Si O O O Si O O Si O Si O Si O O O Si O Si Si O Si Si O O O O Si O O O O O Si O O O O O Si Si Si Si O O O O O O O O Si O O Si Si Si O O Si O Si O O Hf O Hf Hf Hf Hf O Hf O Hf Hf O O Hf O Hf O Hf O Hf O O Hf O O O Hf O Hf O O O O O O O O O O Hf O O O O O O O O O O O Hf Hf Hf O Hf O O Hf O O O O Hf O Hf O Hf O O O Po O O Ta O Ta O O O O Ta O Po Po O O Po O O O O O Ta O O O", "tags": "01010000100110100100010101110100001000111101111011010101101111101001001111221122122112121211222211111221222112212122211112221221111212111222212111111111111111111111111111", "positions_angstrom": [[2.121, 7.28, 5.364], [6.756, 8.622, 10.045], [10.264, 1.556, 8.099], [5.926, 7.346, 10.665], [2.691, 8.242, 7.854], [8.355, 8.876, 6.919], [4.831, 10.38, 6.248], [0.05, 10.174, 6.139], [0.733, 1.165, 17.308], [6.27, 8.581, 8.487], [0.687, 0.964, 6.876], [2.328, 9.397, 11.475], [1.418, 2.499, 10.057], [10.127, 7.461, 5.736], [1.527, 7.983, 11.513], [0.096, 8.623, 8.151], [5.405, 4.219, 6.514], [5.959, 5.795, 10.179], [1.073, 3.748, 7.704], [0.381, 2.865, 8.859], [3.674, 9.359, 5.67], [3.269, 6.906, 13.831], [3.021, 3.514, 5.841], [8.32, 8.181, 10.358], [0.8, 4.905, 5.38], [0.207, 0.953, 18.849], [3.359, 0.208, 14.591], [2.16, 1.06, 14.057], [0.868, 6.426, 5.948], [7.464, 5.205, 9.951], [1.425, 3.586, 6.129], [3.498, 0.993, 8.471], [4.831, 1.484, 5.774], [4.603, 10.494, 7.841], [8.255, 3.867, 11.966], [6.742, 6.724, 6.757], [9.913, 8.779, 6.689], [4.023, 2.496, 8.073], [3.467, 0.801, 10.054], [2.745, 4.006, 11.792], [9.477, 2.0, 14.49], [8.245, 7.496, 12.95], [6.857, 8.356, 7.001], [5.123, 4.972, 11.253], [4.916, 2.922, 12.835], [9.615, 5.975, 11.173], [2.478, 6.967, 15.272], [1.055, 6.288, 7.567], [4.235, 4.318, 12.43], [7.571, 7.458, 14.46], [1.317, 7.613, 8.457], [9.107, 7.476, 11.583], [0.813, 2.128, 5.726], [10.476, 8.324, 11.888], [2.126, 0.716, 7.618], [4.647, 0.097, 12.276], [8.978, 10.011, 15.164], [6.137, 9.443, 6.005], [9.685, 3.742, 9.6], [1.53, 7.338, 10.026], [3.247, 0.183, 11.517], [2.182, 7.011, 12.597], [6.266, 1.72, 18.751], [5.452, 5.758, 7.128], [8.812, 4.646, 10.641], [3.242, 7.932, 6.336], [4.287, 6.706, 6.521], [6.547, 10.095, 10.588], [4.372, 2.923, 6.53], [5.309, 5.519, 8.734], [1.637, 2.878, 11.625], [3.981, 5.432, 13.614], [2.489, 6.718, 18.234], [7.808, 5.872, 19.159], [2.604, 3.225, 22.614], [4.354, 4.64, 23.1], [4.485, 5.654, 19.013], [9.384, 3.253, 20.523], [4.354, 9.887, 23.114], [6.108, 5.752, 22.82], [6.003, 8.242, 20.514], [9.603, 3.222, 22.618], [0.854, 4.637, 23.1], [2.598, 8.5, 20.462], [4.759, 5.665, 16.968], [2.604, 0.5, 22.818], [9.674, 8.377, 20.426], [4.353, 8.513, 24.586], [9.301, 8.828, 16.879], [7.85, 3.264, 24.573], [4.492, 0.423, 18.644], [7.419, 3.614, 14.803], [9.605, 1.971, 24.202], [2.603, 8.474, 22.63], [4.35, 3.268, 24.571], [0.855, 9.885, 23.114], [2.04, 2.446, 14.893], [7.908, 7.196, 20.733], [6.012, 0.776, 14.415], [1.0, 5.397, 19.11], [10.041, 9.974, 19.014], [7.856, 4.637, 23.104], [0.854, 6.072, 24.631], [7.984, 9.686, 20.918], [4.355, 0.828, 24.631], [6.101, 3.227, 22.616], [6.102, 8.475, 22.631], [3.286, 2.032, 17.806], [7.84, 4.487, 20.938], [0.855, 0.827, 24.632], [0.857, 3.266, 24.571], [5.242, 0.334, 16.701], [2.604, 7.218, 24.21], [4.39, 4.29, 21.016], [7.86, 6.071, 24.634], [9.604, 0.494, 22.823], [6.106, 0.5, 22.82], [0.852, 7.079, 20.25], [0.841, 8.767, 16.731], [4.288, 1.757, 20.31], [0.898, 9.509, 21.072], [9.605, 5.75, 22.816], [9.602, 8.471, 22.629], [4.354, 6.073, 24.63], [6.038, 2.987, 20.455], [7.853, 9.885, 23.116], [6.104, 1.975, 24.201], [9.592, 4.737, 19.1], [2.712, 2.964, 20.559], [7.777, 1.954, 20.833], [6.62, 8.736, 14.691], [2.605, 1.976, 24.2], [4.266, 9.589, 21.024], [2.603, 5.752, 22.815], [9.376, 1.899, 18.952], [6.112, 4.454, 19.111], [7.751, 0.439, 19.308], [7.854, 0.826, 24.636], [9.606, 7.218, 24.21], [0.854, 8.513, 24.586], [6.106, 7.22, 24.211], [4.137, 7.092, 20.454], [7.85, 8.512, 24.587], [6.098, 6.988, 18.925], [9.194, 3.876, 13.811], [2.369, 1.426, 12.342], [1.235, 1.649, 19.896], [2.52, 8.017, 16.881], [0.288, 3.033, 12.405], [4.97, 9.665, 14.919], [7.737, 1.309, 12.565], [7.59, 5.301, 17.146], [6.627, 6.143, 14.546], [8.7, 7.42, 15.602], [6.22, 4.962, 16.016], [2.956, 9.435, 18.633], [6.091, 1.477, 11.562], [9.445, 0.222, 13.428], [9.15, 7.505, 18.521], [1.099, 4.152, 17.275], [6.802, 1.644, 16.047], [0.918, 0.092, 14.046], [8.009, 10.219, 17.474], [4.19, 8.695, 16.398], [0.842, 4.214, 20.899], [6.03, 9.726, 19.203], [1.869, 2.568, 16.799], [4.22, 8.201, 13.786], [5.477, 3.182, 16.254], [2.765, 4.404, 19.185]]}, "structure_after_r2SCAN": {"cell_angstrom": [10.5, 10.5, 30.0], "elements": "O Si O O O O Si O O O Si O O O Si O O Si O Si O Si O O O Si O Si Si O Si Si O O O O Si O O O O O Si O O O O O Si Si Si Si O O O O O O O O Si O O Si Si Si O O Si O Si O O Hf O Hf Hf Hf Hf O Hf O Hf Hf O O Hf O Hf O Hf O Hf O O Hf O O O Hf O Hf O O O O O O O O O O Hf O O O O O O O O O O O Hf Hf Hf O Hf O O Hf O O O O Hf O Hf O Hf O O O Po O O Ta O Ta O O O O Ta O Po Po O O Po O O O O O Ta O O O", "tags": "01010000100110100100010101110100001000111101111011010101101111101001001111221122122112121211222211111221222112212122211112221221111212111222212111111111111111111111111111", "positions_angstrom": [[2.121, 7.28, 5.364], [6.849, 8.496, 10.026], [10.264, 1.556, 8.099], [5.964, 7.264, 10.656], [2.691, 8.242, 7.854], [8.355, 8.876, 6.919], [4.831, 10.38, 6.248], [0.05, 10.174, 6.139], [0.671, 0.572, 17.19], [6.27, 8.581, 8.487], [0.687, 0.964, 6.876], [2.405, 9.194, 11.448], [1.385, 2.395, 10.041], [10.127, 7.461, 5.736], [1.543, 7.812, 11.507], [0.096, 8.623, 8.151], [5.405, 4.219, 6.514], [5.954, 5.709, 10.192], [1.073, 3.748, 7.704], [0.381, 2.865, 8.859], [3.674, 9.359, 5.67], [3.209, 6.556, 13.769], [3.021, 3.514, 5.841], [8.393, 7.933, 10.273], [0.8, 4.905, 5.38], [0.044, 0.383, 18.693], [3.402, -0.255, 14.384], [2.17, 0.622, 13.972], [0.868, 6.426, 5.948], [7.442, 5.079, 9.99], [1.425, 3.586, 6.129], [3.498, 0.993, 8.471], [4.831, 1.484, 5.774], [4.603, 10.494, 7.841], [8.229, 3.571, 11.901], [6.742, 6.724, 6.757], [9.913, 8.779, 6.689], [4.023, 2.496, 8.073], [3.44, 0.727, 10.032], [2.817, 3.723, 11.732], [9.577, 1.623, 14.49], [8.161, 7.374, 12.879], [6.857, 8.356, 7.001], [5.096, 4.873, 11.235], [5.043, 2.724, 12.748], [9.597, 5.762, 11.286], [2.34, 6.561, 15.148], [1.055, 6.288, 7.567], [4.276, 4.077, 12.372], [7.563, 6.974, 14.374], [1.317, 7.613, 8.457], [9.114, 7.289, 11.575], [0.813, 2.128, 5.726], [10.486, 8.138, 11.901], [2.126, 0.716, 7.618], [4.743, -0.067, 12.112], [8.972, 9.494, 15.044], [6.137, 9.443, 6.005], [9.676, 3.705, 9.575], [1.499, 7.24, 9.997], [3.298, 0.008, 11.457], [2.18, 6.736, 12.498], [6.153, 1.102, 18.658], [5.452, 5.758, 7.128], [8.78, 4.492, 10.673], [3.242, 7.932, 6.336], [4.287, 6.706, 6.521], [6.835, 9.956, 10.643], [4.372, 2.923, 6.53], [5.309, 5.519, 8.734], [1.639, 2.664, 11.63], [3.956, 5.095, 13.614], [2.362, 6.126, 18.078], [7.718, 5.224, 19.004], [2.521, 2.524, 22.461], [4.271, 3.938, 22.947], [4.41, 5.059, 18.783], [9.334, 2.586, 20.357], [4.271, 9.185, 22.961], [6.025, 5.05, 22.667], [5.934, 7.579, 20.366], [9.52, 2.52, 22.465], [0.771, 3.935, 22.947], [2.484, 7.806, 20.343], [4.676, 5.183, 16.752], [2.52, -0.202, 22.665], [9.574, 7.731, 20.286], [4.27, 7.811, 24.432], [9.178, 8.283, 16.754], [7.767, 2.562, 24.42], [4.363, -0.243, 18.718], [7.324, 3.029, 14.75], [9.522, 1.269, 24.049], [2.52, 7.772, 22.477], [4.267, 2.566, 24.418], [0.772, 9.184, 22.961], [2.09, 1.944, 14.894], [7.826, 6.496, 20.592], [6.089, 0.157, 14.485], [0.909, 4.771, 18.988], [9.859, 9.416, 18.907], [7.773, 3.936, 22.95], [0.77, 5.37, 24.478], [7.866, 8.988, 20.776], [4.271, 0.127, 24.477], [6.018, 2.526, 22.463], [6.018, 7.773, 22.477], [3.135, 1.436, 17.974], [7.744, 3.788, 20.771], [0.772, 0.126, 24.479], [0.774, 2.564, 24.418], [5.056, -0.151, 16.706], [2.521, 6.517, 24.056], [4.307, 3.613, 20.867], [7.776, 5.37, 24.481], [9.521, -0.207, 22.67], [6.023, -0.202, 22.667], [0.743, 6.44, 20.111], [0.704, 8.264, 16.671], [4.229, 1.09, 20.314], [0.804, 8.848, 20.904], [9.522, 5.048, 22.663], [9.519, 7.769, 22.476], [4.271, 5.371, 24.476], [5.985, 2.377, 20.331], [7.77, 9.183, 22.963], [6.021, 1.274, 24.048], [9.5, 4.117, 18.961], [2.653, 2.341, 20.385], [7.731, 1.276, 20.7], [6.534, 8.09, 14.914], [2.522, 1.274, 24.046], [4.171, 8.941, 20.826], [2.52, 5.05, 22.662], [9.208, 1.329, 18.704], [6.017, 3.838, 18.948], [7.659, -0.204, 19.209], [7.771, 0.124, 24.482], [9.522, 6.516, 24.056], [0.771, 7.811, 24.432], [6.023, 6.519, 24.058], [4.058, 6.437, 20.271], [7.766, 7.81, 24.434], [6.03, 6.375, 18.758], [9.053, 3.445, 13.794], [2.372, 1.174, 12.309], [0.974, 1.106, 19.814], [2.377, 7.515, 16.828], [0.329, 2.864, 12.449], [4.944, 9.154, 14.954], [7.7, 1.144, 12.71], [7.45, 4.756, 16.945], [6.758, 5.561, 14.279], [8.765, 6.843, 15.436], [6.115, 4.438, 15.78], [2.792, 8.824, 18.547], [6.198, 1.306, 11.521], [9.414, -0.12, 13.41], [9.026, 6.936, 18.376], [0.981, 3.535, 17.179], [6.634, 1.134, 16.17], [0.917, -0.331, 13.877], [7.86, 9.681, 17.309], [4.05, 8.199, 16.362], [0.778, 3.589, 20.746], [5.962, 9.085, 19.066], [1.839, 1.988, 16.785], [4.225, 7.795, 13.714], [5.304, 2.687, 16.128], [2.702, 3.828, 19.042]]}, "run_times": ["melt and quench of 2 cells with the learned potential PET-MAD, 64 runs (170 atoms): 2,126 to 9,686 s each on 4 vCPUs (AMD EPYC, Intel Xeon).", "r²SCAN relaxation, 126 runs (170 atoms): 477 to 2,727 s each on 16 vCPUs (AMD EPYC, Intel Xeon).", "HSE06 single point, 4 runs (170 atoms): 732 to 1,342 s each on 16 vCPUs (AMD EPYC, Intel Xeon)."]}